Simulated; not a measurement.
{"property": "hyperfine couplings of a paramagnetic defect, as ESR and ENDOR would see them", "host": "wurtzite AlN", "formula": "AlN", "defect": "C on a site of N next to Mg on a site of Al", "symbol": "C_N–Mg_Al", "charge": 0, "spin_S": "1", "method": "Every coupling is calculated by DFT, and not measured, in the plane-wave PAW program VASP 6.6.1 (a patched build), with the tensors as in Szász, Hornos, Marsman and Gali (Phys. Rev. B 88, 075202). Each is under its method's name: the screened hybrid HSE06; DD-PBE0, an unscreened hybrid with a share of 1/ε∞ = 0.236 of exact exchange (with ε∞ from r²SCAN in our DFT code); the meta-GGA r²SCAN; or the GGA PBEsol. With less exact exchange a trapped carrier tends to spread further. The cell has 160 sites, on r²SCAN's lattice from our DFT code, with the Γ point alone, a cutoff of 405 eV and the PAW files Al_GW, C, Mg_pv and N. The starting structure and the spin came from an earlier search over sites, shapes and spins, in r²SCAN and HSE06 in our DFT code. HSE06 relaxed it at that spin, aiming at forces under 0.05 eV/Å. Each method was then made self-consistent at that one structure and spin, from HSE06's orbitals. To show the one k-point's error, which is probably smaller in the hybrids, PBEsol was also run on a 2×2×2 Monkhorst–Pack mesh. The contact term includes VASP's perturbative term for the core's polarisation at C and N, which VASP finds with a GGA's potential in every method. It leaves out the frozen core's polarisation at Al and Mg. The calculation is scalar-relativistic, with no spin–orbit coupling, and so has no g shift and no orbital term. It has no vibrations either. Nuclear spins, moments and abundances are from EasySpin's table, after Stone (IAEA INDC(NDS)-0658 and 0650).", "lab_check": "For nuclei other than transition-metal guests' own, the method passed its check against 73 measured couplings of 45 centres: HSE06's median error in a coupling's size was 7%, with 65 within 30%. DD-PBE0's was 7%, r²SCAN's 10% and PBEsol's 19%. HSE06's median error in 16 measured quadrupole couplings' sizes was 8%, and 58 of 71 centres had the point group of their source's model. Signs weren't checked, and many of the measured values were read from abstracts or from others' tables. Another 8 measured centres have no finished calculation.", "known_error": "In tests in HSE06 on a few centres, the largest coupling of the atom with the most spin changed by up to 7% in a cell twice as large (5 centres, in SiC, AlN, Si₃N₄ and HfO₂), by up to 3% with a higher cutoff and finer grids (9 centres), and by under 1% when relaxed further (10). In the first two of those tests, weaker couplings changed by up to 11% and 6%. All of those were at the Γ point. For five more centres in smaller cells of InGaZnO₄, In₂O₃ and ZnO, three of them at a mean-value point, the higher cutoff and finer grids changed none by over 4%. In narrower gaps the spin reaches further, and the errors are larger: for Se⁺ in Si, in PBEsol, 512 sites on a mesh changed the nearest Si's coupling by about 20%, and a weaker one by over a factor of two. Each PAW file was tested on a few small radicals or free ions, against all-electron X2C in PySCF in the same functional, with the coupling's operator by our own code. Each isotope below has VASP's error in a for the worst test with s-like spin, and for the worst with pure p or d spin, whose a comes from polarisation alone, where there was such a test. Those errors are percentages of the all-electron HSE06 value, and a positive one lies on the side away from zero. With p or d spin, much of r²SCAN's and PBEsol's difference from HSE06 in a is this error in the core's treatment, so b and the atoms' spins compare the functionals more fairly. The field gradients weren't tested in that way. Quadrupole couplings of B, Zn, Ga, Ge and In may be somewhat off. Searching 61 defects again, with three times the random moves, found a lower state at 7 of their 183 stable charges (4%).", "definitions": "Couplings are for H = S·A·I, with the state's whole spin S, and include the sign of the isotope's magnetic moment. The isotropic part a is the contact term. The axial part b is half of the dipolar principal value of largest size, so an axial tensor has a + 2b along its axis and a − b across it. At g = 2, 28.0 MHz splits a line by 1 mT. Vzz is the electric field gradient's principal value of largest size, and η is |Vxx − Vyy|/|Vzz|. In the methods other than HSE06, b and Vzz are from the principal values whose axes lie nearest to HSE06's. An atom's spin is the net spin, in electrons, of all the space that is nearer to it than to any other atom, so a vacancy's is shared among its neighbours. The parts by angular momentum are those within its PAW sphere, which misses much of a diffuse orbital and can take in some of a neighbour's. Places are in Å from the defect's middle. They and the axes are in the Cartesian frame of the primitive cell below. A small v is a vacancy.", "notes": ["Another state, with S = 0, was relaxed too, and in HSE06 lies 0.08 eV above this one, which is too close to tell which is the ground state.", "The quadrupole coupling of Al may be somewhat too small, through its PAW file."], "structure_in_HSE06": {"in_words": "One C lies on a 4-fold site of N, with 3 Al at 1.95 to 2.03 Å and 1 Mg at 2.24 Å. One Mg lies on a 4-fold site of Al, with 3 N at 1.99 Å and 1 C at 2.24 Å. Those two atoms are 2.24 Å apart.", "atoms_as_element_x_y_z_spin": ["C 0.00 -0.03 1.12 1.31", "Mg 0.00 0.03 -1.12 0.06", "Al -0.01 -1.92 1.58 0.01", "N -1.68 1.01 -1.56 0.04", "N 1.67 1.02 -1.56 0.04", "N -0.01 -1.91 -1.57 0.03", "Al 1.64 1.05 1.58 0.06", "Al -1.65 1.05 1.58 0.06"]}, "spin_on_all_atoms_by_element": {"HSE06": {"Al": 0.15, "C": 1.31, "Mg": 0.06, "N": 0.48}, "DD-PBE0": {"Al": 0.15, "C": 1.31, "Mg": 0.06, "N": 0.48}, "r²SCAN": {"Al": 0.13, "C": 1.27, "Mg": 0.06, "N": 0.54}, "PBEsol": {"Al": 0.16, "C": 1.15, "Mg": 0.06, "N": 0.63}, "PBEsol on the mesh": {"Al": 0.17, "C": 1.15, "Mg": 0.06, "N": 0.62}}, "isotopes": {"¹³C": {"I": "1/2", "γ/2π_MHz/T": 10.708, "natural_abundance_percent": 1.07, "tests_on_radicals": {"with s-like spin": {"all_electron_a_in_HSE06_MHz": 288, "VASP's_error_percent": {"HSE06": 1, "r²SCAN": 9, "PBEsol": 5}}, "with pure p spin": {"all_electron_a_in_HSE06_MHz": 83.2, "VASP's_error_percent": {"HSE06": 5, "r²SCAN": 40, "PBEsol": 19}}, "VASP's_error_in_b_in_HSE06_percent": 3}}, "²⁵Mg": {"I": "5/2", "γ/2π_MHz/T": -2.608, "Q_barn": 0.199, "natural_abundance_percent": 10.0, "tests_on_radicals": {"with s-like spin": {"all_electron_a_in_HSE06_MHz": -177, "VASP's_error_percent": {"HSE06": 0, "r²SCAN": -6, "PBEsol": 0}}, "VASP's_error_in_b_in_HSE06_percent": 1}}, "²⁷Al": {"I": "5/2", "γ/2π_MHz/T": 11.103, "Q_barn": 0.1466, "natural_abundance_percent": 100.0, "tests_on_radicals": {"with s-like spin": {"all_electron_a_in_HSE06_MHz": 640, "VASP's_error_percent": {"HSE06": -1, "r²SCAN": -5, "PBEsol": 0}}, "with pure p spin": {"all_electron_a_in_HSE06_MHz": -118, "VASP's_error_percent": {"HSE06": 4, "r²SCAN": 11, "PBEsol": -4}}, "VASP's_error_in_b_in_HSE06_percent": 0}}, "¹⁴N": {"I": "1", "γ/2π_MHz/T": 3.078, "Q_barn": 0.02044, "natural_abundance_percent": 99.632, "tests_on_radicals": {"with s-like spin": {"all_electron_a_in_HSE06_MHz": 127, "VASP's_error_percent": {"HSE06": 2, "r²SCAN": 13, "PBEsol": 5}}, "with pure p spin": {"all_electron_a_in_HSE06_MHz": 26.2, "VASP's_error_percent": {"HSE06": 6, "r²SCAN": 67, "PBEsol": 22}}, "VASP's_error_in_b_in_HSE06_percent": 3}}}, "about_the_shells": "No symmetry was imposed on the runs. The approximate point group has those of the crystal's operations that keep the nearby atoms within 0.07 Å (0.2 Å in a flexible network, if its bonds match), and the main spins and their couplings within 15%, in HSE06 or on a mesh if one was run. Spins and tensors are averaged over it, since the supercell and its k-point often have less symmetry than the defect. Where they split like nuclei by more than that, the group found is too low. A shell is the nuclei of one element that lie about as far from the defect's middle and whose principal values match within about 5% of the largest, by symmetry or by chance. Its values are their mean, and its place, neighbours and axis are those of one of them. Only the defect's own atoms, those with the most spin and the most strongly coupled are given, and none that lies nearly as close to the defect's image in the next cell. The values are for one frozen structure, whose spin can be gathered on fewer atoms than ESR finds. A real centre that hops or tunnels between like distortions shows their average, and one on another of the host's sites may differ.", "approximate_point_group": "Cs", "shells": [{"nucleus": "¹³C", "count": 1, "role": "the defect's own and the one with the most spin in HSE06", "place_Å": "0.00 -0.03 1.12", "neighbours": "3 Al at 1.95 to 2.03 Å and 1 Mg at 2.24 Å", "spin_on_each_atom": {"HSE06": 1.313, "DD-PBE0": 1.31, "r²SCAN": 1.266, "PBEsol": 1.146, "PBEsol on the mesh": 1.153}, "spin_in_its_sphere_in_HSE06": {"s": 0.029, "p": 0.677}, "isotropic_a_MHz": {"HSE06": 19.6, "DD-PBE0": 18.9, "r²SCAN": 66.8, "PBEsol": 25.8, "PBEsol on the mesh": 25.6}, "core's_part_of_a_in_HSE06_MHz": -69.7, "axial_b_MHz": {"HSE06": -30.7, "DD-PBE0": -30.7, "r²SCAN": -30.0, "PBEsol": -26.1, "PBEsol on the mesh": -26.2}, "principal_values_in_HSE06_MHz": [55.2, 45.4, -41.8], "axis_of_b_in_HSE06": "0.00 1.00 0.00"}, {"nucleus": "²⁵Mg", "count": 1, "role": "the defect's own", "place_Å": "0.00 0.03 -1.12", "from_the_nearest_atom_with_the_most_spin_Å": 2.24, "neighbours": "3 N at 1.99 Å and 1 C at 2.24 Å", "spin_on_each_atom": {"HSE06": 0.061, "DD-PBE0": 0.061, "r²SCAN": 0.06, "PBEsol": 0.061, "PBEsol on the mesh": 0.061}, "spin_in_its_sphere_in_HSE06": {"p": 0.012, "d": 0.007}, "isotropic_a_MHz": {"HSE06": 0.12, "DD-PBE0": 0.14, "r²SCAN": -0.1, "PBEsol": -0.12, "PBEsol on the mesh": -0.04}, "axial_b_MHz": {"HSE06": -1.52, "DD-PBE0": -1.51, "r²SCAN": -1.53, "PBEsol": -1.39, "PBEsol on the mesh": -1.39}, "principal_values_in_HSE06_MHz": [-2.92, 1.65, 1.64], "axis_of_b_in_HSE06": "0.00 -0.01 1.00", "quadrupole_coupling_eQVzz/h_MHz": {"HSE06": 20.3, "DD-PBE0": 20.2, "r²SCAN": 19.8, "PBEsol": 17.8, "PBEsol on the mesh": 17.8}, "η_in_HSE06": 0.03}, {"nucleus": "²⁷Al", "count": 1, "place_Å": "-0.01 -1.92 1.58", "from_the_nearest_atom_with_the_most_spin_Å": 1.95, "neighbours": "3 N at 1.86 to 1.90 Å and 1 C at 1.95 Å", "spin_on_each_atom": {"HSE06": 0.007, "DD-PBE0": 0.007, "r²SCAN": 0.002, "PBEsol": 0.011, "PBEsol on the mesh": 0.011}, "spin_in_its_sphere_in_HSE06": {"s": -0.005, "p": -0.008, "d": 0.008}, "isotropic_a_MHz": {"HSE06": -24.0, "DD-PBE0": -23.8, "r²SCAN": -26.4, "PBEsol": -20.2, "PBEsol on the mesh": -20.5}, "axial_b_MHz": {"HSE06": 0.9, "DD-PBE0": 0.91, "r²SCAN": 0.69, "PBEsol": 0.87, "PBEsol on the mesh": 0.85}, "principal_values_in_HSE06_MHz": [-25.2, -24.6, -22.2], "axis_of_b_in_HSE06": "0.00 0.99 0.16", "quadrupole_coupling_eQVzz/h_MHz": {"HSE06": 3.94, "DD-PBE0": 3.95, "r²SCAN": 3.94, "PBEsol": 4.04, "PBEsol on the mesh": 4.02}, "η_in_HSE06": 0.26}, {"nucleus": "²⁷Al", "count": 2, "place_Å": "1.64 1.05 1.58", "from_the_nearest_atom_with_the_most_spin_Å": 2.01, "neighbours": "3 N at 1.85 to 1.88 Å and 1 C at 2.01 Å", "spin_on_each_atom": {"HSE06": 0.06, "DD-PBE0": 0.06, "r²SCAN": 0.052, "PBEsol": 0.055, "PBEsol on the mesh": 0.056}, "spin_in_its_sphere_in_HSE06": {"p": 0.024, "d": 0.018}, "isotropic_a_MHz": {"HSE06": -5.24, "DD-PBE0": -5.1, "r²SCAN": -6.82, "PBEsol": -2.31, "PBEsol on the mesh": -0.35}, "axial_b_MHz": {"HSE06": 7.17, "DD-PBE0": 7.16, "r²SCAN": 6.37, "PBEsol": 6.01, "PBEsol on the mesh": 6.12}, "principal_values_in_HSE06_MHz": [-12.6, -12.2, 9.1], "axis_of_b_in_HSE06": "0.80 0.52 0.28", "quadrupole_coupling_eQVzz/h_MHz": {"HSE06": 9.52, "DD-PBE0": 9.5, "r²SCAN": 8.29, "PBEsol": 7.54, "PBEsol on the mesh": 7.7}, "η_in_HSE06": 0.49}, {"nucleus": "¹⁴N", "count": 2, "place_Å": "1.56 0.95 3.46", "from_the_nearest_atom_with_the_most_spin_Å": 2.97, "neighbours": "4 Al at 1.88 to 1.90 Å", "spin_on_each_atom": {"HSE06": 0.063, "DD-PBE0": 0.063, "r²SCAN": 0.067, "PBEsol": 0.071, "PBEsol on the mesh": 0.072}, "spin_in_its_sphere_in_HSE06": {"s": 0.003, "p": 0.045}, "isotropic_a_MHz": {"HSE06": 3.37, "DD-PBE0": 3.33, "r²SCAN": 4.12, "PBEsol": 2.69, "PBEsol on the mesh": 2.71}, "core's_part_of_a_in_HSE06_MHz": -1.67, "axial_b_MHz": {"HSE06": 1.83, "DD-PBE0": 1.84, "r²SCAN": 1.95, "PBEsol": 1.93, "PBEsol on the mesh": 1.95}, "principal_values_in_HSE06_MHz": [7.03, 1.56, 1.51], "axis_of_b_in_HSE06": "0.53 0.34 0.78", "quadrupole_coupling_eQVzz/h_MHz": {"HSE06": 0.25, "DD-PBE0": 0.25, "r²SCAN": 0.26, "PBEsol": 0.27, "PBEsol on the mesh": 0.28}, "η_in_HSE06": 0.9}, {"nucleus": "¹⁴N", "count": 2, "place_Å": "-3.11 0.04 0.96", "from_the_nearest_atom_with_the_most_spin_Å": 3.11, "neighbours": "4 Al at 1.87 to 1.92 Å", "spin_on_each_atom": {"HSE06": 0.061, "DD-PBE0": 0.062, "r²SCAN": 0.065, "PBEsol": 0.068, "PBEsol on the mesh": 0.06}, "spin_in_its_sphere_in_HSE06": {"s": 0.002, "p": 0.045}, "isotropic_a_MHz": {"HSE06": 2.02, "DD-PBE0": 1.97, "r²SCAN": 2.68, "PBEsol": 1.2, "PBEsol on the mesh": 1.44}, "core's_part_of_a_in_HSE06_MHz": -1.7, "axial_b_MHz": {"HSE06": 1.82, "DD-PBE0": 1.83, "r²SCAN": 1.92, "PBEsol": 1.87, "PBEsol on the mesh": 1.64}, "principal_values_in_HSE06_MHz": [5.66, 0.2, 0.19], "axis_of_b_in_HSE06": "1.00 -0.04 0.03", "quadrupole_coupling_eQVzz/h_MHz": {"HSE06": 0.44, "DD-PBE0": 0.44, "r²SCAN": 0.44, "PBEsol": 0.41, "PBEsol on the mesh": 0.36}, "η_in_HSE06": 0.75}, {"nucleus": "¹⁴N", "count": 1, "place_Å": "-0.01 -1.79 3.47", "from_the_nearest_atom_with_the_most_spin_Å": 2.94, "neighbours": "4 Al at 1.89 to 1.90 Å", "spin_on_each_atom": {"HSE06": 0.04, "DD-PBE0": 0.04, "r²SCAN": 0.043, "PBEsol": 0.048, "PBEsol on the mesh": 0.048}, "spin_in_its_sphere_in_HSE06": {"s": 0.002, "p": 0.029}, "isotropic_a_MHz": {"HSE06": 2.38, "DD-PBE0": 2.36, "r²SCAN": 2.89, "PBEsol": 1.98, "PBEsol on the mesh": 2.03}, "core's_part_of_a_in_HSE06_MHz": -1.06, "axial_b_MHz": {"HSE06": 1.21, "DD-PBE0": 1.22, "r²SCAN": 1.3, "PBEsol": 1.33, "PBEsol on the mesh": 1.32}, "principal_values_in_HSE06_MHz": [4.81, 1.18, 1.16], "axis_of_b_in_HSE06": "0.00 -0.61 0.79", "quadrupole_coupling_eQVzz/h_MHz": {"HSE06": 0.17, "DD-PBE0": 0.17, "r²SCAN": 0.17, "PBEsol": 0.16, "PBEsol on the mesh": 0.13}, "η_in_HSE06": 0.27}, {"nucleus": "¹⁴N", "count": 2, "place_Å": "-1.68 1.01 -1.56", "from_the_nearest_atom_with_the_most_spin_Å": 3.33, "neighbours": "3 Al at 1.84 to 1.87 Å and 1 Mg at 1.99 Å", "spin_on_each_atom": {"HSE06": 0.039, "DD-PBE0": 0.04, "r²SCAN": 0.048, "PBEsol": 0.059, "PBEsol on the mesh": 0.059}, "spin_in_its_sphere_in_HSE06": {"s": 0.002, "p": 0.029}, "isotropic_a_MHz": {"HSE06": 1.59, "DD-PBE0": 1.56, "r²SCAN": 2.16, "PBEsol": 1.34, "PBEsol on the mesh": 1.34}, "core's_part_of_a_in_HSE06_MHz": -1.04, "axial_b_MHz": {"HSE06": 1.15, "DD-PBE0": 1.16, "r²SCAN": 1.34, "PBEsol": 1.5, "PBEsol on the mesh": 1.5}, "principal_values_in_HSE06_MHz": [3.9, 0.46, 0.42], "axis_of_b_in_HSE06": "0.62 -0.37 0.69", "quadrupole_coupling_eQVzz/h_MHz": {"HSE06": -0.48, "DD-PBE0": -0.48, "r²SCAN": -0.43, "PBEsol": -0.32, "PBEsol on the mesh": -0.32}, "η_in_HSE06": 0.67}], "zero_field_splitting": {"about": "It's for H = D(Sz² − S(S+1)/3) + E(Sx² − Sy²), and has only the electrons' magnetic dipole interaction, in one spin-polarised determinant. That leaves out spin–orbit coupling, which matters beside heavier atoms, or where two spins share one atom or a diatomic. It isn't corrected for spin contamination, which can change it by tens of per cent. A D or an E under about 150 MHz can be wholly the supercell's, and where E is near D/3, D's sign means little. Unless symmetry makes it zero, a small E beside a large D is rough, and is given only as a bound. It missed its check against 8 measured centres in diamond, SiC and h-BN: HSE06's median error in D's size was 42%, with 6 too large, and PBEsol's was 23%.", "D_MHz": {"HSE06": 16978, "DD-PBE0": 16900, "r²SCAN": 16511, "PBEsol": 12678}, "size_of_E_MHz": {"HSE06": "under 240", "DD-PBE0": "under 230"}, "axis_in_HSE06": "0.00 1.00 0.00"}, "agreement_between_methods": {"about": "Each is against HSE06. The overlap is 1 − Σ|s − s′|/Σ(|s| + |s′|) over all atoms, and is 1 where their spins are the same. The counts and the mean are over the shells above that have a principal value of 5 MHz or more in HSE06, and the mean is of the changes' sizes, in the principal value whose axis lies nearest to that of HSE06's largest. DD-PBE0 has nearly HSE06's share of exact exchange in this host, so their agreement is little test.", "DD-PBE0": {"overlap_of_the_atoms'_spins": 1.0, "shells_with_the_same_sign_of_a": "5 of 5", "same_strongest_shell": true, "mean_change_in_the_largest_principal_value_percent": 1}, "r²SCAN": {"overlap_of_the_atoms'_spins": 0.96, "shells_with_the_same_sign_of_a": "5 of 5", "same_strongest_shell": true, "mean_change_in_the_largest_principal_value_percent": 26}, "PBEsol": {"overlap_of_the_atoms'_spins": 0.91, "shells_with_the_same_sign_of_a": "5 of 5", "same_strongest_shell": true, "mean_change_in_the_largest_principal_value_percent": 15}}, "host_crystal": {"space_group": "P6_3mc", "primitive_cell_Å": ["3.1071 0.0000 0.0000", "-1.5536 2.6908 0.0000", "0.0000 0.0000 4.9789"], "supercell_matrix": [[-4, 0, 0], [1, -2, 2], [2, 5, 0]], "nearest_image_Å": 12.4}, "run_times": ["a rough start in PBEsol or PBEsol+U, an HSE06 relaxation, and the couplings in HSE06 and then in the three other methods, and in PBEsol on a mesh, in VASP (160 atoms): 5,166 s on 16 vCPUs (AMD EPYC).", "a rough start in PBEsol or PBEsol+U and an HSE06 relaxation of the other state, in VASP (160 atoms): 1,670 s on 16 vCPUs (AMD EPYC)."]}